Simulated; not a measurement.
{"property": "XPS core-level shifts at a defect", "host": "wurtzite AlN", "formula": "AlN", "space_group": "P6_3mc", "defect": "Li on a site of Al", "symbol": "Li_Al(-2)", "charge": -2, "series": ["Core-level shifts of the host's atoms around a guest on a site of Al in wurtzite AlN"], "method": "Every value is calculated by DFT, and not measured, in the plane-wave PAW program VASP 6.6.1. The cell has 160 sites, on a lattice from r²SCAN in our DFT code, with one mean-value k-point, a cutoff of 410 eV and the PAW files Al_GW, Li_GW and N. The start is the lowest state of this charge in an earlier search of many sites, shapes and spins, in r²SCAN and HSE06. Its relaxation is in the meta-GGA r²SCAN, as a closed shell. That state's bonds, charges and core levels are used to choose at most three atoms, within 5.5 Å of the defect. On that structure, r²SCAN, the screened hybrid HSE06 and the GGA PBEsol give each one's binding energy as the difference of two total energies (ΔSCF), without and with a whole core hole. Its electron leaves the cell, the valence electrons relax, and the atoms and the other core electrons are held. The hole has no spin, and there is no spin–orbit coupling. Such an energy holds a constant of the PAW file, so only its shift is given, from a reference in the same supercell. Our own code aligns each cell with the perfect one by its far atoms' core levels, and takes out the potential of a charged defect's images, as Kumagai and Oba's point charges (Phys. Rev. B 89, 195205) in the crystal's calculated static permittivity. Bader charges are from critic2, with the smooth valence density summed in the whole density's basins, so they can differ from all-electron ones. The warm-ups start from neutral atoms' density, which in a charged cell draws a harmless warning from VASP's mixer (BRMIX).", "definitions": "A positive shift is to a higher binding energy. It's that between two peaks of one sample, with one Fermi level, in the limit of few defects. A defect that moves the Fermi level also moves all the peaks together, which isn't counted. A charged defect's own potential is counted, with no screening by free carriers or by a nearby defect of the other sign. The initial-state part is from the Kohn–Sham core level in the ground state, and the screening part is the rest, which is negative where the electrons screen the hole better than at the reference. The final state is the one that an SCF with a closed shell reached, and there are no satellites, widths or intensities. Few atoms lie beside a dilute defect, so a shift doesn't show that its peak could be seen. A small v is a vacancy.", "lab_check": "This method missed its lab check, whose mark was a mean miss of 25%. On 36 shifts of a host's atom with one or two known bonds changed, r²SCAN's mean miss was 0.63 eV, or 56% of the measured shifts' mean size (59% in HSE06 and 52% in PBEsol). Of the 34 that were measured at 0.3 eV or more, it gave 33 the right sign and 1 almost no shift, but it gave the smaller shift of Si–H in silicon the wrong sign. All are lines of O, C, Si, Ge or As, so no metal's line was checked, and none was measured at a lone defect in a bulk crystal. They are of the same bond at a surface, at an interface or in a film, where its strain, screening and charge differ. Our shift was too large in 13 of the 14 where our defect was charged (mostly O–H), and too small in 15 of the 22 where it was neutral. On 6 shifts between two forms of a guest, mostly in heavily doped or implanted samples, r²SCAN's mean miss was 2.55 eV (89%), with every sign right. Most of that miss is from two shifts in SiO₂ between forms of opposite charge, which it made about 2.5 times too large.", "known_error": "In our tests in r²SCAN, a cell about twice as large moved 35 shifts at 16 charged defects by a mean 0.02 eV (1.5% of their mean size) and at most 0.08, and 12 shifts at 6 neutral ones by a mean 0.04 eV (6%) and at most 0.15, at a deep defect in silicon. A cutoff of 600 eV with harder PAW files for the light elements moved 20 shifts by a mean 0.01 eV (0.7%). Like atoms' core levels in the perfect cells differ by up to 0.04 eV, and mostly by under 0.01, so a shift of under 0.1 eV means little. Searching 61 defects again, with three times the random moves, found a lower state at 7 of their 183 stable charges (4%).", "notes": ["Li's own line isn't given, as this defect is the reference for Li's other forms in this crystal.", "In our tests on a few gas molecules, the frozen core of this PAW file for Al put two Al 2p shifts a mean 0.15 eV (12%) off all-electron ΔSCF's in PySCF."], "lines": [{"line": "N 1s", "atom": "N3", "which": "the N whose bonds the defect changes most, or one of several such, which is on or near a site of its own, 2.0 Å from the nearest part of the defect", "neighbours_in_r²SCAN": "3 Al at 1.81 to 1.82 Å and 1 Li at 2.02 Å", "Bader_charge_in_r²SCAN_e": -2.35, "against": "the line of N in the perfect crystal", "shift_eV": {"r²SCAN": -2.14, "HSE06": -2.16, "PBEsol": -2.05}, "agreement_between_methods": "The three methods agree on the sign. They span 0.11 eV, or 5% of their mean size.", "parts_in_r²SCAN_eV": {"initial_state": -2.11, "screening": -0.03}, "alignment_and_images_included_in_r²SCAN_eV": -0.88, "reference_sites_in_r²SCAN": [{"neighbours": "4 Al at 1.89 to 1.90 Å", "Bader_charge_e": -2.4}]}, {"line": "Al 2p", "atom": "Al13", "which": "of the Al at and around the defect, the one with the largest initial-state shift, which is on or near a site of its own, 3.1 Å from the nearest part of the defect", "neighbours_in_r²SCAN": "4 N at 1.81 to 1.91 Å", "Bader_charge_in_r²SCAN_e": 2.4, "against": "the line of Al in the perfect crystal", "shift_eV": {"r²SCAN": -1.21, "HSE06": -1.22, "PBEsol": -1.18}, "agreement_between_methods": "The three methods agree on the sign. They span 0.04 eV, or 3% of their mean size.", "parts_in_r²SCAN_eV": {"initial_state": -1.21, "screening": 0.0}, "alignment_and_images_included_in_r²SCAN_eV": -0.85, "reference_sites_in_r²SCAN": [{"neighbours": "4 N at 1.89 to 1.90 Å", "Bader_charge_e": 2.4}]}], "structure_in_r²SCAN": {"shape": "One Li lies on a 4-fold site of Al, with 4 N at 2.02 to 2.06 Å.", "largest_force_eV_per_Å": 0.02, "triplet_above_the_closed_shell_at_this_structure_and_k_point_eV": 5.12, "nearest_and_most_shifted_atoms": {"columns": "atom, x, y and z (Å from the defect's middle), Bader charge (e), and initial-state shift (eV; Al 2p and N 1s) from its own site in the perfect crystal, or for one of the defect's own atoms from its reference", "rows": ["Li1 0.000 0.000 0.000 +0.83 –", "N2 -1.664 -0.962 -0.632 -2.35 -2.11", "N3 1.665 -0.963 -0.632 -2.35 -2.11", "N4 0.000 1.927 -0.632 -2.35 -2.10", "N5 0.001 0.001 2.064 -2.36 -1.98", "Al6 -1.534 -0.886 2.461 +2.40 -1.14", "Al7 1.535 -0.887 2.462 +2.40 -1.14", "Al8 0.001 1.774 2.462 +2.40 -1.14", "Al9 -1.547 -0.893 -2.452 +2.39 -1.17", "Al10 1.549 -0.894 -2.452 +2.39 -1.17", "Al11 0.001 1.789 -2.452 +2.39 -1.16", "Al12 -3.081 -0.013 -0.018 +2.40 -1.21", "Al13 3.082 -0.014 -0.017 +2.40 -1.21", "Al14 -1.554 -2.664 -0.019 +2.39 -1.20", "Al15 1.530 2.679 -0.018 +2.40 -1.20", "Al16 1.555 -2.665 -0.018 +2.40 -1.20", "Al17 -1.530 2.680 -0.017 +2.40 -1.20"]}, "primitive_cell_Å": ["3.1071 0.0000 0.0000", "-1.5536 2.6908 0.0000", "0.0000 0.0000 4.9789"], "supercell_matrix": [[-4, 0, 0], [1, -2, 2], [2, 5, 0]], "nearest_image_Å": 12.4}, "run_times": ["r²SCAN relaxation in VASP, with core levels and a triplet's single point (160 atoms): 578 s on 16 vCPUs (AMD EPYC).", "r²SCAN relaxation of the perfect cell in VASP, with core levels (160 atoms): 205 s on 16 vCPUs (AMD EPYC).", "r²SCAN single point in VASP, and its Bader charges in critic2, 2 runs (160 atoms): 245 to 417 s each on 16 vCPUs (AMD EPYC).", "r²SCAN single points without a core hole and with each, in VASP, from a semilocal warm-up, 3 runs (160 atoms): 252 to 447 s each on 16 vCPUs (AMD EPYC).", "HSE06 single point without a core hole, in VASP, from a semilocal warm-up, 2 runs (160 atoms): 433 to 627 s each on 16 vCPUs (AMD EPYC, Intel Xeon).", "HSE06 single point with a core hole, in VASP, from a semilocal warm-up, 4 runs (160 atoms): 383 to 667 s each on 16 vCPUs (AMD EPYC, Intel Xeon).", "PBEsol single points without a core hole and with each, in VASP, from a semilocal warm-up, 3 runs (160 atoms): 89 to 194 s each on 16 vCPUs (AMD EPYC, Intel Xeon).", "PBEsol single point without a core hole, in VASP, from a semilocal warm-up (160 atoms): 59 s on 16 vCPUs (Intel Xeon)."]}